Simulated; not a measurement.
{"formula": "Mg4RhZn", "space_group": "I4/mcm", "property": "optical response and colour of a metal", "method": {"name": "r²SCAN", "program": "dft", "known_error": "In our tests on 21 metals, its reflectance near 633 nm missed the measured one by 4 percentage points in the median, but by 19 to 28 in copper, TiN and AuAl₂, and in an earlier test by 38 in VN."}, "notes": ["The spectrum is that of independent particles, without local fields or spin–orbit coupling. The free electrons' damping isn't calculated, but taken as 0.1 eV. The transitions between bands are smeared by 0.1 eV, and their lifetimes, which would smooth peaks and dips, are left out.", "A reflectance is a flat surface's at normal incidence, and the colour is that of its mirror reflection in daylight. They and ε are means over polarisations. The film is free-standing and has that mean ε, and the sunlight is AM1.5G. The sphere is far smaller than the wavelength, and a value for a range is a mean over photon energy.", "The lowest plasmon is taken as the first energy at which ε₁ rises through zero with an ε₂ under 2, or under 5 if that zero is sharp. The strongest peak of energy loss can lie far higher. Over 8 eV ε₁ often grazes zero, so the plasmon can be many eV wide, and another zero could have counted. Its energy hasn't been tested against measurement."], "values": {"unscreened_plasma_energy_of_free_electrons_eV": 6.16, "least_unscreened_plasma_energy_over_polarisations_eV": 5.47, "polarisation_of_plasmon_and_onset": "across c", "lowest_plasmon_eV": 11.12, "interband_onset_eV": null, "reflectance_percent": {"450 nm": 59, "550 nm": 67, "633 nm": 71, "650 nm": 71}, "permittivity_at_633_nm": {"ε1": -10, "ε2": 14}, "interband_ε2": {"0.5 eV": 38, "0.75 eV": 31, "1 eV": 19, "1.25 eV": 20, "1.5 eV": 23, "2 eV": 13, "3 eV": 9.7, "5 eV": 3.0}, "plasmonic_quality_−ε1/ε2_at_633_nm": 0.74, "colour_CIELAB": {"L*": 85, "a*": 1, "b*": 6, "C*": 6}, "sunlight_absorbed_by_an_opaque_piece_percent": 29, "daylight_through_a_10_nm_film_percent": 30, "width_of_hyperbolic_range_eV": 0.0, "absorption_of_a_small_sphere_in_water_um2_per_um3": {"400 to 700 nm": 20, "700 to 1350 nm": 4.3}, "mean_interband_ε2_from_800_to_2500_nm": 26}, "structure": {"cell": {"a": 6.42, "c": 11.094}, "sites": [["Mg", "16l", 0.1751, 0.6751, 0.1369], ["Rh", "4a", 0, 0, 0.25], ["Zn", "4c", 0, 0, 0]], "relaxed_in": "r²SCAN", "starting_structure": "a calculated one from the Alexandria database"}, "ground_state": {"method": "r²SCAN", "program": "dft", "energy_above_hull_meV_per_atom": 62, "magnetic_order": "none"}, "notes_on_the_results": {"notes": ["The free electrons' plasma energy is 6.16 eV (6.5 across c and 5.5 along c). The plasmon is given for light polarised across c, where the crystal conducts best. With the transitions between bands, the lowest plasmon lies at 11.12 eV, where that polarisation's ε₁ rises through zero and ε₂, with the free electrons' part, is 0.81.", "For light polarised across c, the ε₂ of the transitions between bands is already over 1 at 0.3 eV, the lowest energy that is looked at, so no onset is given. A clear window, in which it stays under 1 just above the plasmon, is looked for only where the plasmon lies under 5 eV.", "At 633 nm, by axis, ε is −15 + 9.6i across c and −1.4 + 23i along c. Depending on the polarisation, it reflects 78% across c and 57% along c, a contrast of 20 points by the unrounded values.", "The absorption of a small sphere of it in water has no strong, clear peak between 0.5 and 5 eV, but rises to 178 μm² per μm³ by 5 eV. The sphere's plasmon needs ε₁ near −3.5 and a small ε₂.", "From 1.23 eV to 1.38 eV, ε₁ is negative for one polarisation and positive for another, and that is the widest of several such stretches. But to count as hyperbolic it has to be larger in size than ε₂ in both, and no such range is 0.05 eV wide. Within that stretch it comes nearest at 1.28 eV, where ε is −24 + 24i across c and 1.5 + 21i along c."]}, "run_times": {"this_property": ["r²SCAN single point with independent-particle optics (12 atoms, 245 k-points, 149 bands, k·p interpolation between the k-points): 1.8 min on 4 vCPUs (AMD EPYC)."]}}